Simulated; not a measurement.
{"formula": "Mg4PtZn2", "space_group": "R-3m", "property": "optical response and colour of a metal", "method": {"name": "r²SCAN", "program": "dft", "known_error": "In our tests on 21 metals, its reflectance near 633 nm missed the measured one by 4 percentage points in the median, but by 19 to 28 in copper, TiN and AuAl₂, and in an earlier test by 38 in VN."}, "notes": ["The spectrum is that of independent particles, without local fields or spin–orbit coupling. The free electrons' damping isn't calculated, but taken as 0.1 eV. The transitions between bands are smeared by 0.1 eV, and their lifetimes, which would smooth peaks and dips, are left out.", "A reflectance is a flat surface's at normal incidence, and the colour is that of its mirror reflection in daylight. They and ε are means over polarisations. The film is free-standing and has that mean ε, and the sunlight is AM1.5G. The sphere is far smaller than the wavelength, and a value for a range is a mean over photon energy.", "The lowest plasmon is taken as the first energy at which ε₁ rises through zero with an ε₂ under 2, or under 5 if that zero is sharp. The strongest peak of energy loss can lie far higher. Over 8 eV ε₁ often grazes zero, so the plasmon can be many eV wide, and another zero could have counted. Its energy hasn't been tested against measurement."], "structure": {"cell": {"a": 4.52, "c": 21.659}, "sites": [["Mg", "6c", 0, 0, 0.1265], ["Mg", "6c", 0, 0, 0.3759], ["Pt", "3a", 0, 0, 0], ["Zn", "6c", 0, 0, 0.2531]], "relaxed_in": "r²SCAN", "starting_structure": "a calculated one from the Alexandria database"}, "values": {"unscreened_plasma_energy_of_free_electrons_eV": 5.66, "least_unscreened_plasma_energy_over_polarisations_eV": 4.73, "polarisation_of_plasmon_and_onset": "across c", "lowest_plasmon_eV": 12.24, "interband_onset_eV": null, "reflectance_percent": {"450 nm": 72, "550 nm": 74, "633 nm": 73, "650 nm": 72}, "permittivity_at_633_nm": {"ε1": -18, "ε2": 24}, "interband_ε2": {"0.5 eV": 51, "0.75 eV": 44, "1 eV": 38, "1.25 eV": 41, "1.5 eV": 35, "2 eV": 23, "3 eV": 7.4, "5 eV": 4.0}, "plasmonic_quality_−ε1/ε2_at_633_nm": 0.75, "colour_CIELAB": {"L*": 89, "a*": -1, "b*": 2, "C*": 2}, "sunlight_absorbed_by_an_opaque_piece_percent": 27, "daylight_through_a_10_nm_film_percent": 20, "width_of_hyperbolic_range_eV": 0.0, "absorption_of_a_small_sphere_in_water_um2_per_um3": {"400 to 700 nm": 14, "700 to 1350 nm": 3.6}, "mean_interband_ε2_from_800_to_2500_nm": 41}, "ground_state": {"method": "r²SCAN", "program": "dft", "energy_above_hull_meV_per_atom": 109, "magnetic_order": "none"}, "notes_on_the_results": {"notes": ["The free electrons' plasma energy is 5.66 eV (6.1 across c and 4.7 along c). The plasmon is given for light polarised across c, where the crystal conducts best. With the transitions between bands, the lowest plasmon lies at 12.24 eV, where that polarisation's ε₁ rises through zero and ε₂, with the free electrons' part, is 0.65.", "For light polarised across c, the ε₂ of the transitions between bands is already over 1 at 0.3 eV, the lowest energy that is looked at, so no onset is given. A clear window, in which it stays under 1 just above the plasmon, is looked for only where the plasmon lies under 5 eV.", "At 633 nm, depending on the polarisation, it reflects 72% across c and 74% along c, a contrast of 2 points.", "The absorption of a small sphere of it in water has no strong, clear peak between 0.5 and 5 eV, but rises to 133 μm² per μm³ by 5 eV. The sphere's plasmon needs ε₁ near −3.5 and a small ε₂.", "From 0.95 eV to 1.13 eV, ε₁ is negative for one polarisation and positive for another. But to count as hyperbolic it has to be larger in size than ε₂ in both, and no such range is 0.05 eV wide. Within that stretch it comes nearest at 1.04 eV, where ε is −21 + 34i across c and 4.6 + 56i along c."]}, "run_times": {"this_property": ["r²SCAN single point with independent-particle optics (7 atoms, 500 k-points, 85 bands, k·p interpolation between the k-points): 32 s on 4 vCPUs (Intel Xeon)."]}}